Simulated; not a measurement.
{"formula": "CeP", "space_group": "Fm-3m", "property": "band gap", "method": {"name": "HSE06, without phonons or spin–orbit coupling", "program": "dft", "known_error": "In our tests HSE06 closed several narrow gaps, of up to 0.3 eV, and an optical one of 0.75 eV. A zero can also be false where the real crystal has a lower symmetry."}, "notes": ["The run keeps the crystal's symmetry, so it could miss a gap that needs orbitals or charges to order.", "The remaining notes are on the crystal's structure and ground state.", "r²SCAN leaves the 4f electron of trivalent Ce at the Fermi level, which can make an insulator a metal. A partly filled 4f shell has several states in r²SCAN, and a calculation can end in one that is up to 0.1 eV per atom above the lowest.", "r²SCAN+rVV10 can give a metal moments that are too large, or that the real one lacks, and can choose the wrong order."], "caution": "The crystal's structure or ground state is in some doubt; see the notes after the results.", "structure": {"cell": {"a": 5.895}, "sites": [["Ce", "4a", 0, 0, 0], ["P", "4b", 0.5, 0.5, 0.5]], "relaxed_in": "r²SCAN+rVV10", "starting_structure": "a measured one from the Crystallography Open Database"}, "values": {"band_gap_eV": 0.0, "sizes_of_the_largest_moments_within_atomic_spheres_μB": {"Ce": 0.98}}, "measured": ["Measured: ordered moment 0.8 μB (for Ce)."], "ground_state": {"method": "r²SCAN+rVV10", "program": "dft", "energy_above_hull_meV_per_atom": 0, "band_gap_eV": 0.0, "magnetic_order": "ferromagnetic", "kind_of_order_is_decided_in_this_method": false}, "notes_on_the_results": {"notes": ["It isn't counted as a half-metal in HSE06: the minority spin has a gap of 0.10 eV, but the Fermi level lies at or beyond its lower edge.", "The remaining notes are on the crystal's structure and ground state.", "The magnetic order is undecided, since the lowest states are too close to rank with confidence."]}, "run_times": {"this_property": ["HSE06 single point with band energies, 2 runs (2 atoms, 7×7×7 k-mesh, bands at 6 k-points, spin-polarised): 41 to 57 s each on 16 vCPUs (AMD EPYC).", "PBEsol+U single point, 2 runs (2 atoms, 4×4×4 k-mesh, spin-polarised): 2 to 3 s each on 4 vCPUs.", "PBEsol+U search for the lowest filling of the orbitals (2 atoms, 4×4×4 k-mesh, spin-polarised, light settings): 3 s on 4 vCPUs (AMD EPYC).", "Together these used 27 vCPU-minutes."]}}